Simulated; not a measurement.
{"material": "amorphous SiO₂/largely crystalline HfO₂ with an oxide layer of 50% Ga and 50% In", "family": "dipole layers between amorphous silica and largely crystalline hafnia", "design": {"dopant": "Ga", "codopant": "In", "share": 50}, "added_cations_1e14_per_cm2": {"Ga": 3.63, "In": 3.63}, "method": "Learned potentials made this structure. NEP89 quenched the two films, and PET-MAD relaxed them, and then, with every mass set to 25 u, melted the middle of the stack at 5000 K, held it at 3200 K for 4.5 ps, cooled it to 1400 K in 9 ps and then to 100 K, and relaxed it. r²SCAN at 500 eV (PAW, Γ point, dipole correction) then relaxed it for up to 12 steps, towards 0.12 eV/Å. Atoms tagged 0 stayed where the potentials put them, and those tagged 2 moved as one body. The undoped stacks' and crystalline oxides' values were calculated beforehand in the DFT code, with the same PAW files. A threshold shift is the vacuum step of a blank, which is the same stack with a layer of HfO₂, less this stack's.", "check_against_measurements": "This method missed its check: for six elements, differences between mean shifts were 0.32 V off, where 0.25 was allowed and predicting no change gives 0.44. That supports a large change's direction, and not its size. The other quantities are unchecked. No measured shift was compared for Ga. No measured shift was compared for In.", "limits": "There is no silicon channel, gate metal or fixed charge, and the layer was put at the interface by hand. The potentials have no explicit long-range electrostatics. PET-MAD's energies favour large dipoles more than r²SCAN's do, so it probably exaggerates differences between layers. The slab's free faces can set its gap. The melt's height is fixed by an assumed volume for each oxide, which the added thickness mostly repeats.", "note": "This is one small glass. Its step scatters from glass to glass by 0.6 to 1.2 V, depending on the layer, so only the mean of many is a prediction. A state's shares are as the DFT code divides it among the atoms, and another division would give other shares.", "zero_of_the_shifts": "The blank only adds HfO₂ to HfO₂, which should shift nothing, yet its vacuum step lies 0.26 ± 0.05 V from that of the stack with no layer, for an unknown cause. So the zero of these shifts is unsure by about that much, and those from the blank were mostly more negative than the measured ones. This layer's mean shift is negative from the blank and positive from the stack with no layer, so the calculation doesn't show which way it moves a threshold.", "threshold_shift_of_all_cells_V": {"mean": -0.091, "standard_error": 0.069, "cells": 128, "mean_from_the_stack_with_no_layer": 0.173}, "r2SCAN": {"vacuum_step_hafnia_less_silica_eV": -1.887, "slab_gap_eV": 3.198, "highest_filled_state_shares": {"O": 0.94, "Si": 0.0, "Hf": 0.03, "In": 0.0, "Ga": 0.02}, "lowest_empty_state_shares": {"O": 0.53, "Si": 0.04, "Hf": 0.04, "In": 0.35, "Ga": 0.04}, "threshold_shift_V": 1.113, "largest_force_left_eV_per_angstrom": 0.051, "dopants": {"Ga": {"effective_coordination_number": 4.48, "oxygen_bond_angstrom": 1.891, "share_of_its_oxygens_on_Si": 0.25, "share_of_its_oxygens_on_Hf": 0.69}, "In": {"effective_coordination_number": 4.36, "oxygen_bond_angstrom": 2.106, "share_of_its_oxygens_on_Si": 0.47, "share_of_its_oxygens_on_Hf": 0.53}}, "Si_O_Si_bridges": 42, "oxygens_on_one_Si": 12, "O_O_bonds": 0}, "structure_from_the_learned_potentials": {"cell_angstrom": [10.5, 10.5, 28.0], "elements": "O O O O O O Si O O O O Si O Si O O O O O O Si Si O O O Si O O Si Si O O Si O O O Si Si O O O Si O Si O Si O O O O O Si Si Si O O Si Si O Si O Si O Si O O O Si O O O Si O O O Hf O O O Hf Hf Hf O O O Hf Hf O O O O O O O O O O O Hf O O Hf O Hf O Hf O O Hf Hf O O Hf O O Hf Hf Hf O O O O O Hf Hf Hf O O O O O O Hf O O O Hf Hf O O Hf Hf O O O O In Ga O Ga Ga O O O O In In O O O O O Ga In", "tags": "10001101011011010100010001101011110100110100101110011000110110110010001012112222121121221212222111111221211221212112211222212111121221121112221211111111111111111111", "positions_angstrom": [[0.238, 4.774, 12.243], [0.661, 9.747, 8.006], [6.392, 0.08, 5.742], [7.056, 6.276, 7.631], [9.014, 10.47, 11.285], [6.821, 4.214, 9.618], [3.548, 4.322, 8.253], [4.05, 1.563, 11.579], [1.014, 5.761, 5.383], [2.384, 8.186, 9.309], [3.754, 4.207, 15.542], [2.032, 4.522, 5.682], [4.481, 3.935, 12.897], [6.075, 8.836, 9.571], [0.21, 8.219, 5.888], [8.556, 2.301, 9.379], [8.786, 9.761, 6.731], [3.466, 5.593, 9.263], [6.623, 9.384, 8.156], [3.448, 2.837, 8.9], [7.683, 5.137, 8.562], [3.009, 7.765, 12.693], [4.848, 4.446, 7.284], [6.923, 8.059, 5.806], [3.56, 4.6, 5.03], [10.354, 5.857, 9.305], [5.831, 0.183, 12.963], [0.083, 6.417, 7.795], [1.81, 9.703, 9.157], [8.781, 2.547, 7.756], [7.161, 8.103, 10.475], [2.358, 3.576, 11.367], [3.566, 7.142, 9.774], [3.617, 7.026, 11.384], [0.452, 0.403, 5.628], [0.15, 2.178, 11.274], [10.4, 6.648, 6.185], [6.131, 1.59, 6.309], [0.464, 4.358, 9.655], [9.325, 7.0, 12.655], [1.228, 3.154, 5.233], [0.769, 3.671, 11.107], [7.602, 1.926, 6.868], [0.953, 1.858, 6.194], [0.422, 6.785, 10.531], [5.069, 4.354, 5.677], [8.766, 5.851, 9.541], [4.917, 7.772, 9.19], [6.533, 1.928, 11.039], [2.431, 1.623, 6.804], [10.278, 2.245, 7.248], [0.013, 0.532, 11.441], [5.478, 0.79, 11.466], [3.51, 1.493, 7.996], [5.62, 2.829, 5.357], [5.017, 1.381, 7.462], [5.025, 4.085, 14.445], [7.587, 3.04, 10.525], [8.871, 6.285, 5.698], [3.432, 2.858, 12.32], [1.067, 10.31, 10.458], [7.275, 6.494, 6.04], [8.242, 3.721, 11.873], [0.274, 6.427, 12.124], [2.263, 4.556, 7.294], [8.531, 4.134, 7.624], [5.437, 10.101, 10.396], [10.399, 9.663, 6.561], [6.222, 5.468, 5.285], [3.064, 0.186, 8.805], [8.513, 4.716, 14.864], [7.186, 9.444, 6.62], [2.271, 1.953, 17.1], [4.117, 10.126, 22.957], [6.899, 10.293, 15.405], [9.226, 7.775, 18.78], [9.353, 2.48, 20.956], [7.613, 7.686, 22.912], [7.619, 10.129, 22.96], [5.864, 3.727, 22.54], [5.909, 2.307, 18.823], [7.616, 1.069, 21.435], [8.353, 1.644, 13.871], [7.684, 1.229, 19.325], [4.114, 2.433, 22.907], [0.574, 0.372, 17.299], [4.119, 6.314, 21.434], [9.366, 10.45, 21.146], [9.837, 4.396, 18.225], [4.113, 4.877, 22.965], [9.44, 6.681, 17.113], [2.359, 2.473, 20.955], [0.619, 4.873, 22.97], [9.361, 7.727, 20.954], [5.868, 10.45, 21.143], [5.872, 5.967, 17.327], [0.644, 1.613, 19.176], [0.643, 6.892, 19.196], [2.548, 2.725, 18.892], [7.607, 6.573, 19.34], [4.323, 8.967, 18.962], [5.868, 8.979, 22.532], [5.862, 2.477, 20.952], [2.522, 7.886, 18.817], [7.614, 4.878, 22.969], [9.216, 2.688, 18.866], [5.861, 5.444, 14.508], [0.609, 2.431, 22.91], [9.363, 3.728, 22.544], [5.388, 8.895, 14.731], [5.868, 5.198, 21.15], [4.038, 1.232, 19.249], [7.616, 6.317, 21.44], [4.085, 6.465, 19.242], [1.193, 0.793, 15.375], [2.37, 8.976, 22.532], [0.62, 6.311, 21.437], [3.889, 5.297, 17.365], [4.434, 3.631, 18.411], [2.375, 7.722, 20.948], [7.608, 2.435, 22.912], [4.123, 7.684, 22.905], [9.367, 5.201, 21.157], [4.183, 10.264, 17.395], [4.116, 1.064, 21.432], [7.96, 10.496, 17.153], [9.862, 9.615, 18.322], [7.45, 8.833, 18.167], [5.846, 2.751, 14.846], [0.624, 7.682, 22.904], [4.0, 7.666, 13.973], [2.367, 5.195, 21.147], [9.367, 8.98, 22.537], [9.537, 10.127, 15.845], [7.364, 3.532, 18.171], [0.617, 10.122, 22.963], [5.878, 7.573, 18.614], [1.751, 3.014, 15.364], [5.213, 8.545, 16.7], [2.364, 10.447, 21.144], [0.615, 1.063, 21.437], [2.365, 3.727, 22.54], [3.985, 10.322, 15.305], [5.868, 7.726, 20.948], [2.728, 2.243, 13.663], [9.327, 1.628, 17.212], [8.218, 8.775, 12.028], [8.982, 3.403, 13.587], [5.92, 0.862, 17.455], [9.968, 0.85, 14.47], [0.651, 5.563, 17.517], [0.054, 2.722, 14.265], [1.004, 4.658, 15.954], [2.895, 9.34, 12.387], [0.414, 0.153, 12.987], [2.455, 0.128, 13.838], [7.987, 5.13, 17.003], [2.123, 4.557, 18.365], [2.471, 6.776, 17.185], [7.013, 8.118, 13.635], [2.17, 9.655, 17.767], [1.516, 7.074, 12.935], [6.632, 1.24, 14.291], [7.603, 6.163, 13.73]]}, "structure_after_r2SCAN": {"cell_angstrom": [10.5, 10.5, 28.0], "elements": "O O O O O O Si O O O O Si O Si O O O O O O Si Si O O O Si O O Si Si O O Si O O O Si Si O O O Si O Si O Si O O O O O Si Si Si O O Si Si O Si O Si O Si O O O Si O O O Si O O O Hf O O O Hf Hf Hf O O O Hf Hf O O O O O O O O O O O Hf O O Hf O Hf O Hf O O Hf Hf O O Hf O O Hf Hf Hf O O O O O Hf Hf Hf O O O O O O Hf O O O Hf Hf O O Hf Hf O O O O In Ga O Ga Ga O O O O In In O O O O O Ga In", "tags": "10001101011011010100010001101011110100110100101110011000110110110010001012112222121121221212222111111221211221212112211222212111121221121112221211111111111111111111", "positions_angstrom": [[0.236, 4.706, 12.159], [0.661, 9.747, 8.006], [6.392, 0.08, 5.742], [7.056, 6.276, 7.631], [8.996, 10.438, 11.147], [6.777, 4.227, 9.589], [3.548, 4.322, 8.253], [4.03, 1.447, 11.398], [1.014, 5.761, 5.383], [2.404, 8.179, 9.295], [3.83, 4.168, 15.248], [2.032, 4.522, 5.682], [4.538, 3.824, 12.606], [6.092, 8.752, 9.53], [0.21, 8.219, 5.888], [8.529, 2.316, 9.377], [8.786, 9.761, 6.731], [3.445, 5.574, 9.257], [6.623, 9.384, 8.156], [3.448, 2.837, 8.9], [7.683, 5.137, 8.562], [3.03, 7.684, 12.645], [4.848, 4.446, 7.284], [6.923, 8.059, 5.806], [3.56, 4.6, 5.03], [10.358, 5.812, 9.272], [5.844, 0.115, 12.846], [0.083, 6.417, 7.795], [1.828, 9.687, 9.132], [8.781, 2.547, 7.756], [7.176, 8.006, 10.424], [2.334, 3.502, 11.208], [3.573, 7.118, 9.746], [3.659, 6.955, 11.347], [0.452, 0.403, 5.628], [0.078, 2.154, 11.217], [10.4, 6.648, 6.185], [6.131, 1.59, 6.309], [0.419, 4.288, 9.562], [9.363, 6.955, 12.509], [1.228, 3.154, 5.233], [0.743, 3.615, 11.007], [7.602, 1.926, 6.868], [0.953, 1.858, 6.194], [0.512, 6.704, 10.47], [5.069, 4.354, 5.677], [8.772, 5.827, 9.552], [4.926, 7.711, 9.131], [6.524, 1.914, 11.008], [2.431, 1.623, 6.804], [10.278, 2.245, 7.248], [-0.013, 0.504, 11.348], [5.487, 0.728, 11.36], [3.51, 1.493, 7.996], [5.62, 2.829, 5.357], [5.017, 1.381, 7.462], [5.077, 4.017, 14.146], [7.537, 3.058, 10.49], [8.871, 6.285, 5.698], [3.439, 2.772, 12.102], [1.087, 10.314, 10.413], [7.275, 6.494, 6.04], [8.145, 3.81, 11.844], [0.318, 6.364, 12.057], [2.263, 4.556, 7.294], [8.531, 4.134, 7.624], [5.461, 10.025, 10.331], [10.399, 9.663, 6.561], [6.222, 5.468, 5.285], [3.064, 0.186, 8.805], [8.535, 4.733, 14.632], [7.186, 9.444, 6.62], [2.424, 1.952, 16.842], [4.29, 10.134, 22.646], [7.031, 10.229, 15.186], [9.392, 7.763, 18.49], [9.526, 2.488, 20.644], [7.786, 7.694, 22.6], [7.792, 10.137, 22.648], [6.037, 3.735, 22.228], [6.076, 2.345, 18.511], [7.789, 1.077, 21.123], [8.418, 1.609, 13.691], [7.848, 1.241, 19.014], [4.287, 2.441, 22.595], [0.72, 0.339, 17.099], [4.292, 6.321, 21.122], [9.539, 10.457, 20.834], [10.009, 4.398, 17.894], [4.286, 4.884, 22.654], [9.636, 6.705, 16.814], [2.532, 2.481, 20.643], [0.792, 4.881, 22.658], [9.534, 7.735, 20.643], [6.041, 10.458, 20.831], [6.031, 5.982, 17.003], [0.808, 1.63, 18.899], [0.819, 6.872, 18.907], [2.725, 2.763, 18.594], [7.775, 6.543, 19.026], [4.48, 8.972, 18.721], [6.042, 8.986, 22.22], [6.035, 2.485, 20.64], [2.689, 7.875, 18.514], [7.787, 4.886, 22.658], [9.383, 2.707, 18.554], [5.871, 5.396, 14.154], [0.782, 2.439, 22.599], [9.536, 3.736, 22.233], [5.486, 8.853, 14.512], [6.041, 5.206, 20.838], [4.208, 1.251, 18.953], [7.789, 6.324, 21.128], [4.25, 6.456, 18.928], [1.283, 0.749, 15.192], [2.543, 8.983, 22.221], [0.793, 6.318, 21.126], [4.051, 5.314, 17.022], [4.593, 3.65, 18.092], [2.548, 7.73, 20.636], [7.782, 2.443, 22.601], [4.296, 7.692, 22.594], [9.54, 5.209, 20.846], [4.33, 10.286, 17.165], [4.289, 1.072, 21.121], [8.091, 10.485, 16.93], [10.025, 9.609, 18.134], [7.616, 8.824, 17.934], [5.903, 2.712, 14.607], [0.797, 7.689, 22.593], [4.027, 7.618, 13.913], [2.54, 5.203, 20.836], [9.54, 8.988, 22.226], [9.641, 10.05, 15.664], [7.536, 3.555, 17.883], [0.79, 10.13, 22.652], [6.031, 7.575, 18.323], [1.842, 3.022, 15.149], [5.364, 8.55, 16.487], [2.537, 10.455, 20.832], [0.788, 1.071, 21.125], [2.538, 3.735, 22.228], [4.099, 10.316, 15.102], [6.042, 7.734, 20.636], [2.758, 2.196, 13.464], [9.493, 1.623, 16.925], [8.263, 8.751, 11.937], [9.05, 3.371, 13.48], [6.076, 0.888, 17.171], [10.025, 0.817, 14.338], [0.803, 5.589, 17.176], [0.107, 2.677, 14.148], [1.136, 4.722, 15.6], [2.906, 9.245, 12.276], [0.415, 0.085, 12.866], [2.514, 0.081, 13.679], [8.138, 5.182, 16.709], [2.281, 4.571, 18.013], [2.654, 6.801, 16.862], [7.038, 7.99, 13.445], [2.331, 9.647, 17.524], [1.549, 6.982, 12.896], [6.704, 1.192, 14.122], [7.58, 5.971, 13.249]]}, "run_times": ["melt and quench of 2 cells with the learned potential PET-MAD, 64 runs (164 atoms): 2,065 to 4,685 s each on 4 vCPUs (AMD EPYC, Intel Xeon).", "r²SCAN relaxation, 128 runs (164 atoms): 97 to 764 s each on 16 vCPUs (AMD EPYC, Intel Xeon).", "HSE06 single point, 4 runs (164 atoms): 404 to 773 s each on 16 vCPUs (AMD EPYC, Intel Xeon)."]}